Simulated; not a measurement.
{"formula": "LiAsSe2", "space_group": "Cc", "property": "point defect", "of": {"defect": "Yb on Li's site"}, "method": {"name": "r²SCAN supercell at one k-point, searched from several starting structures in PBEsol, corrected for its size, and set against HSE06's band edges", "program": "VASP 6.6.1, with our DFT code for the band edges and the permittivity, and pydefect 0.10.1 for the correction", "known_error": "Levels of a 4f shell weren't checked against measurement, but in r²SCAN Eu's lay 1.1 and 2.9 eV nearer the valence band, in two crystals, than an empirical model of spectra puts them; formation energies were 0.5 eV off for Schottky and Frenkel pairs, nearly all in halides, and a like calculation of neutral oxygen vacancies was 0.8 eV off."}, "notes": ["Charges from +2 to −1 were calculated, in a supercell of 48 atoms whose images lie 10.7 Å apart. There, at one mean-value k-point, away from Γ, VASP relaxed twelve defect structures with PBEsol, and then, with r²SCAN, the best at each charge that the defect held. A relaxation stops, often at its first step in the second functional, once it is predicted to gain under 4 meV more in the first or 8 meV in the second, and that gain is counted. One that runs out of steps may have up to 50 meV left. The size correction (after Kumagai and Oba) uses a static permittivity of 10.9 to 18.7 by axis.", "Only the nearest neighbours are listed, so longer bonds may be left out."], "caution": "Some of these results are doubtful; see the notes after them.", "values": {"stable_charges": null, "transition_levels": null, "formation_energy_with_fermi_level_at_valence_band_top_eV": null, "formation_energy_with_fermi_level_in_mid_gap_eV": null}, "structure": {"cell": {"a": 12.48, "b": 5.612, "c": 5.637, "beta": 112.72}, "sites": [["Li", "4a", 0, 0.2323, 0], ["As", "4a", 0.2155, 0.283, 0.6711], ["Se", "4a", 0.0136, 0.2634, 0.5193], ["Se", "4a", 0.2574, 0.2869, 0.2768]], "relaxed_in": "r²SCAN", "starting_structure": "a measured one from the Crystallography Open Database"}, "ground_state": {"method": "r²SCAN", "program": "our DFT code", "energy_above_hull_meV_per_atom": 0, "magnetic_order": "none"}, "notes_on_the_results": {"notes": ["The band edges are HSE06's, by our DFT code, 1.3 eV apart. Aligned by the mean electrostatic potential, HSE06's valence-band top lies 0.21 eV below r²SCAN's, and its conduction-band bottom 0.15 eV above r²SCAN's, whose gap is 0.92 eV with the supercell's settings. Unless it is said below, a deep level stays put while those edges move, so its depth changes by that edge's shift.", "The defect's levels aren't settled, since at a charge of 0 a run didn't finish or didn't settle.", "The study goes on without counting those runs of the defect, so none of the numbers below is settled. That leaves no calculated state at a charge of 0, though one there may be stable. It may lie far lower, so any formation energy below may be far too high, and any charge beyond those that were calculated is a guess. As the Fermi level rises through the gap, the defect's charge goes from +2 to +1, then −1. (+2/+1) lies 0.32 eV above the valence-band top and 0.97 eV below the conduction-band bottom. (+1/−1) isn't settled: at a charge of 0, a state that holds its electron may be missing. Whatever that state's energy, the charges +1 and −1 cross 1.03 eV above the valence-band top and 0.25 eV below the conduction-band bottom, so the donor level is at least that deep. The charge of −1 may not be stable at all, since the state at a charge of 0 may lie lower.", "At a charge of +1, it has 6 Se at 2.87 to 2.94 Å, where Li had 6 Se at 2.79 to 3.00 Å. At a charge of +2, with one unpaired electron and 66% of the atoms' spin on one Yb, it has 6 Se at 2.84 to 2.95 Å, where Li had 6 Se at 2.79 to 3.00 Å. At a charge of −1, it has 6 Se at 2.86 to 2.97 Å, where Li had 6 Se at 2.79 to 3.00 Å.", "Formation energy, not settled: 0.34 eV with the Fermi level in mid-gap (−0.62 eV at the valence-band top and 0.47 eV at the conduction-band bottom), under the conditions of growth that favour the defect most, with chemical potentials, counted from the elements at 0 K, of −4.63 eV for Yb and −2.07 eV for Li, in equilibrium with solid As₄Se₄ from the Materials Project and solid Li₃Yb₅Se₈ (structure by analogy). Where the energy is below zero, the defect would form until it had moved the Fermi level.", "At a charge of +2 the defect can capture an electron from the conduction-band bottom, which frees 0.97 eV. Its luminescence isn't settled, since its levels aren't, so these numbers are only for information. The atoms then move, by 1.2 amu^½ Å in mass-weighted distance, and give 0.09 eV to phonons, so the emission peaks at 0.87 eV. Of that relaxation, 0.07 eV is the correction for the cell's size, mostly for the ions' polarisation beyond it. The motion and its forces are only those within the cell. They relax too little within the cell for the phonons' energy to be told from noise, but by a classical estimate the band is 0.16 eV wide at half its height at 300 K. As it came, that energy is 23 meV, for a Huang–Rhys factor of 4.1, which is only for information. The two states' parabolas cross 2.0 eV up, which is the classical barrier to capture without light. Any error in HSE06's gap passes into these energies.", "At a charge of 0 at least one starting structure didn't settle, or rearranged the whole cell, and is left out. Where Yb has a partly filled d or f shell, its levels are less sure, since r²SCAN misplaces such a shell. Spin–orbit coupling is left out, though it is strong in the f shell of Yb. Not every starting structure settled in the search for a distortion that traps an electron at a charge of +1, so a lower state at a charge of 0 may have been missed.", "These further numbers aren't settled. With a calculated band mass of 0.36 free-electron masses, a hydrogen-like model would bind the electron at a charge of 0 by roughly 0.022 eV.", "The remaining notes are on the crystal's structure and ground state.", "Learned potentials relaxed some other structures of this formula and put them higher, and DFT didn't calculate them, so one may still be lower.", "At its size, the gap in r²SCAN is typically 20 to 40% too narrow, by our tests, and can be under half the real one."]}, "run_times": {"this_property": ["Our DFT code, r²SCAN single point (8 atoms, 48 k-points): 11 s on 4 vCPUs (AMD EPYC).", "Our DFT code, HSE06 single point with band energies (8 atoms, 100 k-points, bands at 3 k-points): 2.2 min on 16 vCPUs (AMD EPYC).", "Our DFT code, r²SCAN single point with band energies (8 atoms, 5×5×5 k-mesh, bands at 4 k-points): 14 s on 4 vCPUs (AMD EPYC).", "Our DFT code, r²SCAN DFPT Γ-point phonons, permittivity and Born charges with their ground state (8 atoms, 128 k-points, 432-point k-mesh for the density and further k-points of its own for the field's response): 2.6 min on 16 vCPUs (AMD EPYC).", "pydefect, finite-size charge corrections, 15 runs: 1 to 4 s each on 4 vCPUs (AMD EPYC), summing to 37 s.", "Its runs, timed or not, include those on the perfect crystal, and any on an element, but not those behind its hull of competing phases."]}}